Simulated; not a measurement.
{"formula": "BaSb2O6", "space_group": "P-31m", "property": "point defect", "of": {"defect": "Sb vacancy"}, "method": {"name": "HSE06 supercell at one k-point, with the atoms held where r²SCAN left them after a search in PBEsol, and corrected for its size", "program": "VASP 6.6.1, with our DFT code for the band gap and the permittivities, and pydefect 0.10.1 for the correction", "known_error": "This sort of defect wasn't checked systematically, but donors' levels deeper than 0.1 eV were 0.3 eV from measured ones on average, and anion vacancies' 0.5 eV; it binds localised holes less deeply than our study in r²SCAN, by up to 2 eV in the widest gaps."}, "notes": ["Charges from +3 to −5 were calculated, in a supercell of 72 atoms whose images lie 10.6 Å apart. There, at one mean-value k-point, away from Γ, VASP relaxed 73 defect structures with PBEsol, and then, with r²SCAN, the best at each charge that the defect held. A relaxation stops, often at its first step in the second functional, once it is predicted to gain under 4 meV more in the first or 8 meV in the second, and that gain is counted. One that runs out of steps may have up to 50 meV left. The size correction (after Kumagai and Oba) uses a static permittivity of 7.7 to 10.1 by axis.", "Only the nearest neighbours are listed, so longer bonds may be left out.", "The remaining notes are on the crystal's structure and ground state.", "The gap in r²SCAN is typically 20 to 30% too narrow, by our tests."], "caution": "Some of these results are doubtful; see the notes after them.", "values": {"host_band_gap_eV": 4.83, "stable_charges": null, "transition_levels": [{"charges": "+2/0", "above_valence_band_eV": null, "below_conduction_band_eV": null}, {"charges": "0/-1", "above_valence_band_eV": 2.65, "below_conduction_band_eV": 2.18}, {"charges": "-1/-3", "above_valence_band_eV": 3.6, "below_conduction_band_eV": 1.23}, {"charges": "-3/-4", "above_valence_band_eV": 4.55, "below_conduction_band_eV": 0.28}, {"charges": "-4/-5", "above_valence_band_eV": 4.55, "below_conduction_band_eV": 0.28}]}, "structure": {"cell": {"a": 5.323, "c": 5.808}, "sites": [["Ba", "1a", 0, 0, 0], ["Sb", "2d", "1/3", "2/3", 0.5], ["O", "6k", 0.3851, 0, 0.6928]], "relaxed_in": "r²SCAN", "starting_structure": "a measured one from the Crystallography Open Database"}, "ground_state": {"method": "r²SCAN", "program": "our DFT code", "energy_above_hull_meV_per_atom": 0, "magnetic_order": "none"}, "notes_on_the_results": {"notes": ["VASP then ran HSE06 on ten of the defect's structures and on the perfect cell, with the atoms held. Those are the states that were stable in r²SCAN or might become so, and the hybrid hasn't tested any other charge. The valence-band top is the perfect cell's highest level, moved by r²SCAN's step from its k-point to the true top, and the gap of 4.8 eV is HSE06's by our DFT code. These values leave out spin–orbit coupling, which hardly changes the ground state's gap.", "The study in r²SCAN has these doubts. At a charge of +2, but for the move of the valence-band top to HSE06's, holes are bound hardly more deeply than in the perfect crystal, if at all, and may lie on the host. So that charge isn't counted. The closed shell at a charge of +1 came out unstable beside a stable open one, from whose structure it wasn't started. So a lower form or spin of it may have been missed, and its energy and levels aren't settled. By this method a hole also traps itself in the perfect crystal, by 1.00 eV, so no more than the rest of its depth binds it to the defect. Whether a charge more positive than +1 is stable isn't known, since that turns on an energy that this method can't give. The hybrid ran only on its structures, so a level beside a charge of +2 and +1 isn't settled here either.", "As the Fermi level rises through the gap, the defect's charge seems to go from +2 to 0, then −1, then −3, then −4, then −5. (+2/0) isn't settled, and came out 1.67 eV above the valence-band top and 3.16 eV below the conduction-band bottom. It takes more than one electron at once (negative U), and there the charge +1 lies 0.79 eV higher. (0/−1) lies 2.65 eV above the valence-band top and 2.18 eV below the conduction-band bottom. (−1/−3) lies 3.60 eV above the valence-band top and 1.23 eV below the conduction-band bottom. It takes more than one electron at once (negative U), and there the charge −2 lies 0.24 eV higher. (−3/−4) lies 4.55 eV above the valence-band top and 0.28 eV below the conduction-band bottom. (−4/−5) lies 4.55 eV above the valence-band top and 0.28 eV below the conduction-band bottom.", "Counting from the valence-band top, the study from r²SCAN's energies, in the same gap, has (+3/+2) at 0.08 eV; (+2/0) at 1.51 eV; (0/−1) at 2.71 eV; (−1/−2) at 3.39 eV; (−2/−3) at 3.66 eV; (−3/−4) unsettled at 4.21 eV. That study's energy at a charge of −4 isn't plain r²SCAN's, whose self-interaction tends to spread a carrier. The trapped hole's energy is taken from its orbital, as calculated in the same structure without that carrier. Not all of that study's levels are settled.", "At a charge of −5, its 6 nearest O (at first 2.00 Å away) move about 0.3 Å outwards. At a charge of −4, with one unpaired electron and 78% of the atoms' spin on one O, its 6 nearest O (at first 2.00 Å away) move about 0.3 Å outwards. At a charge of −3, its 6 nearest O (at first 2.00 Å away) move by up to 0.7 Å outwards and 0.3 Å inwards, and two O have formed a bond of 1.48 Å. At a charge of −1, one O atom nearby moves 1.7 Å, and then has 2 O at 1.46 to 1.50 Å. At a charge of 0, with one unpaired electron and 87% of the atoms' spin on two O, one O atom nearby moves 2.5 Å, into the empty site, and then has 2 O at 1.42 to 1.47 Å.", "At a charge of +3, HSE06 leaves a force of 2.4 eV/Å, net of any in the perfect cell, on an atom of a localised state that misses being stable by 0.41 eV, so that state might gain up to some tenths of an eV by relaxing. With self-interaction taken out, the study in r²SCAN traps a hole 4.91 eV from the valence-band top, at a charge of −4. Methods can differ by half an eV or more on such a carrier, even on one structure.", "At a charge of −1 at least one starting structure didn't settle, or rearranged the whole cell, and is left out. At a charge of −3 or above, the vacancy's holes can bond the anions around it in many ways. So further starting structures brought those anions together, or moved one towards the empty site. The most promising new structures, if any, were also relaxed in r²SCAN, and count where it finds them clearly lower. A still lower one isn't ruled out. That near the conduction-band bottom, and at so high a charge, (−3/−4) and (−4/−5) may not lie in the gap at all, given the error of the correction for the cell's size. At a charge of −5 the correction for the cell's size is 6.8 eV. It takes the charge as a point, and hasn't been tested here at so high a charge, so what rests on that state is less sure than usual.", "The charge −4 is stable by only 0.01 eV, which is within this method's error, so it may not be stable at all. HSE06 often makes so wide a gap too narrow, by a few tenths of an eV or, in the widest, by over 2 eV, so levels may lie further from one edge or both than is given, and one just inside the true gap may be missed.", "The remaining notes are on the crystal's structure and ground state.", "Learned potentials relaxed some other structures of this formula and put them higher, and DFT didn't calculate them, so one may still be lower."]}, "run_times": {"this_property": ["Our DFT code, r²SCAN single point (9 atoms, 81 k-points): 6 s on 4 vCPUs (AMD EPYC).", "Our DFT code, HSE06 single point with band energies (9 atoms, 4×4×4 k-mesh, bands at 2 k-points): 26 s on 16 vCPUs (AMD EPYC).", "Our DFT code, r²SCAN single point with band energies (9 atoms, 180 k-points, bands at 4 k-points): 10 s on 4 vCPUs (AMD EPYC).", "Our DFT code, r²SCAN DFPT Γ-point phonons, permittivity and Born charges with their ground state (9 atoms, 81 k-points, further k-points of its own for the field's response): 18 s on 16 vCPUs (AMD EPYC).", "pydefect, finite-size charge corrections, 103 runs: 2 to 4 s each on 4 vCPUs, summing to 4.2 min.", "Its runs, timed or not, include those on the perfect crystal, and the semilocal search for the defect's structures."]}}